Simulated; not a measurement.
{"formula": "Tl4ScCl7", "space_group": "C2/m", "property": "spin–orbit splittings at the band edges", "method": {"name": "r²SCAN with spin–orbit coupling", "program": "dft", "known_error": "In our tests on 11 semiconductors with no atom heavier than tellurium, r²SCAN's split-off energies were typically 5% under the measured ones (in Carrier and Wei, arXiv:cond-mat/0403409), while its gaps are usually too narrow, and its spin splittings have had only one test against measurement (Sakano et al., arXiv:1205.3005)."}, "notes": ["The bands, and so the gap, were made self-consistent with spin–orbit coupling, with no atom moved.", "The crystal has an inversion, which with time reversal keeps every level twofold, so no band's spins are split.", "Coordinates of k are in the reciprocal axes of the conventional cell.", "The remaining notes are on the crystal's structure and ground state.", "The gap of a halide in r²SCAN+rVV10 is typically 25 to 35% too narrow, by our tests."], "values": {"r²SCAN_gap_without_the_coupling_eV": 2.84, "r²SCAN_gap_with_the_coupling_eV": 2.83, "valence_top_at": "near k = (0.04, 0.43, −0.01)", "conduction_bottom_at": "zone-boundary point k = (1, 0, 0)", "valence_spin_splitting_meV": 0, "valence_spin_splitting_coefficient_α_eV_Å": 0, "conduction_spin_splitting_meV": 0, "conduction_spin_splitting_coefficient_α_eV_Å": 0}, "structure": {"cell": {"a": 20.152, "b": 5.016, "c": 7.224, "beta": 105.12}, "sites": [["Tl", "4i", 0.3127, 0, 0.7674], ["Tl", "4i", 0.4192, 0, 0.3629], ["Sc", "2a", 0, 0, 0], ["Cl", "2b", 0, 0.5, 0], ["Cl", "4i", 0.0679, 0, 0.3374], ["Cl", "4i", 0.1098, 0, 0.906], ["Cl", "4i", 0.2755, 0, 0.3242]], "relaxed_in": "r²SCAN+rVV10", "starting_structure": "a calculated one from the Alexandria database"}, "ground_state": {"method": "r²SCAN+rVV10", "program": "dft", "energy_above_hull_meV_per_atom": 53, "magnetic_order": "none"}, "notes_on_the_results": {"notes": ["Without the coupling, neither edge is a threefold level that lies clear of the other bands, so no split-off energy is given."]}, "run_times": {"this_property": ["r²SCAN single point, 2 runs (12 atoms): 8 s (36 k-points) and 45 s (135 k-points) on 4 vCPUs (Intel Xeon).", "r²SCAN single point with band energies (12 atoms, 36 k-points, bands at 78 k-points): 10 s on 16 vCPUs (Intel Xeon).", "r²SCAN single point with band energies (12 atoms, 36 k-points, bands at 35 k-points): 15 s on 4 vCPUs (Intel Xeon).", "r²SCAN+SOC single point with band energies (12 atoms, 36 k-points, with a search for the band edges over many further k-points): 32 s on 16 vCPUs (Intel Xeon).", "Together these used 16 vCPU-minutes."]}}